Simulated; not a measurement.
{"formula": "Au", "space_group": "Fm-3m", "property": "dilute substitutional solute", "of": {"solute": "Ti"}, "method": {"name": "r²SCAN supercell, relaxed in a fixed cell and corrected for its strain", "program": "dft", "known_error": "In pure non-magnetic metals, plain r²SCAN missed 22 measured heats of solution by 0.13 eV on average and up to 0.5, 32 changes of volume by 0.6 Å³ and up to 3.8, with transition metals' the worst, and 18 bindings with a vacancy by 0.07 eV and up to 0.2, and all three heats at saturation were 0.3 to 0.7 eV too high."}, "notes": ["One atom of Ti took the place of one of Au in a supercell of 48 atoms that repeats every 10.1 Å, and the atoms were relaxed in the fixed cell.", "No site between the atoms was calculated. Each relaxation kept its starting symmetry, so a lower form with less would have been missed. Zero-point motion and the entropy of vibrations are left out.", "The values leave out spin–orbit coupling."], "caution": "Some of these results are doubtful; see the notes after them.", "values": {"replaces": "Au", "heat_of_solution_from_its_element_eV": -1.1, "heat_of_solution_at_saturation_eV": 0.43, "change_of_volume_Å3_per_solute_atom": -1.4, "solute_moment_μB": 0.7, "strongest_binding_with_a_neighbouring_vacancy_eV": -0.14}, "structure": {"cell": {"a": 4.124}, "sites": [["Au", "4a", 0, 0, 0]], "relaxed_in": "r²SCAN", "starting_structure": "a measured one from the Crystallography Open Database"}, "ground_state": {"method": "r²SCAN", "program": "dft", "energy_above_hull_meV_per_atom": 0, "magnetic_order": "none"}, "notes_on_the_results": {"notes": ["Its heat of solution is −1.10 eV, counted from ω-Ti (space group P6/mmm, lower in r²SCAN than its usual form), so dissolving it gives off heat. At saturation the heat is 0.43 eV, with a chemical potential, counted from the element at 0 K, of −1.53 eV for Ti, in equilibrium with solid TiAu₄ from the Materials Project. The higher that is, the less dissolves.", "Relaxing moves the nearest atoms: 12 Au by 0.04 Å inwards on average. By the cell's stress and the host's bulk modulus, each atom of Ti would shrink the crystal by 1.4 Å³, or 8% of a mean atom's volume. The Ti has a moment of 0.71 μB. A real solute's may fluctuate or be screened, which this calculation can't show, and its size and heat depend on it. The cell has a net moment of 1.02 μB, along the solute's.", "Its binding energy with a vacancy of Au at 2.92 Å is −0.14 eV, so they repel. There the Ti moves 0.02 Å towards the empty site. That is counted from the solute and the vacancy in cells of their own, with every cell corrected for its strain.", "With the vacancy, the cell has a net moment of 1.0 μB, which the real crystal may lack, and the binding energy is that of this magnetic state."]}, "run_times": {"this_property": ["Choice of a supercell: 2 s on 16 vCPUs (AMD EPYC).", "r²SCAN single point, 3 runs (1 atom, 8,640 k-points): 40 to 45 s each on 4 vCPUs (AMD EPYC), summing to 2.2 min.", "r²SCAN single point, 4 runs: from 98 s (48 atoms, 3×3×3 k-mesh, spin-polarised) to 8.3 min (48 atoms, 180 k-points, spin-polarised) on 16 vCPUs (AMD EPYC), summing to 17 min.", "r²SCAN single point (47 atoms, 180 k-points, spin-polarised): 8.4 min on 32 vCPUs (AMD EPYC).", "r²SCAN relaxation in a fixed cell, 8 runs (3×3×3 k-mesh): from 43 s (48 atoms, 4 steps) to 4.9 min (47 atoms, spin-polarised, 4 steps) on 16 vCPUs (AMD EPYC), summing to 15 min.", "Together these used 13 vCPU-hours.", "Its runs, timed or not, include those on the perfect crystal, but not any shared ones behind its elements' energies and its competing phases."]}}